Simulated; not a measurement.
{"formula": "YMgSn2", "space_group": "I-42m", "property": "orbital make-up of the electronic states", "method": {"name": "r²SCAN, with Löwdin's projections of the states", "program": "our DFT code", "known_error": "In our tests on 61 crystals, our DFT code and VASP agreed within 0.05 eV on a centre and 1 point on a share nine times in ten, but another choice of orbitals often changes a share by 10 to 60% of itself, and typically moves a centre by 0.1 eV, or by 0.3 for an early metal's d and 0.7 for a metal's p."}, "notes": ["Our DFT code projects the states on free atoms' orbitals, made orthogonal by Löwdin's method, and our own script averages over energy, so counts and shares are approximate.", "A shell's centre is the mean energy of the middle 80% of its filled states, over all its element's atoms, and its marks are the means around their 10% and 90% points. Its count includes its share of the bonds, so a formally empty shell has one too.", "Energies are from the Fermi level, and states are counted down to −17 eV. A shell may have gaps between its marks, so its centre is a mean and needn't be a level. Weight in a distant band can pull a mark far out, and the centre too.", "Densities of states are of both spins, and are converged to about 5%, except beside narrow peaks and in dips. Those at the Fermi level are averaged over about 0.1 eV, so beside a steep edge they take in its tail.", "The rest of the states lies in shells that aren't named, such as most elements' outer s, or in no orbital, as between the atoms. Most metals' empty p shells aren't projected on, so their neighbours' counts and shares take in part of that weight.", "The d shell of Y is wide enough to take in part of the neighbours' states, so its weight in the filled states and at the Fermi level can be too high.", "These states are calculated without spin–orbit coupling, which would split Sn 5p."], "caution": "The crystal's structure or ground state is in some doubt; see the notes after the results.", "structure": {"cell": {"a": 8.18, "c": 11.952}, "sites": [["Y", "4d", 0, 0.5, 0.25], ["Y", "4e", 0, 0, 0.1565], ["Mg", "8i", 0.1653, 0.1653, 0.3931], ["Sn", "8f", 0.3198, 0, 0], ["Sn", "8i", 0.1942, 0.1942, 0.661]], "relaxed_in": "r²SCAN", "starting_structure": "a calculated one from the Open Quantum Materials Database"}, "values": {"filled_shells": {"Y 4d": {"electrons_per_atom": 2.3, "centre_eV": -2.29, "lower_mark_eV": -6.7, "upper_mark_eV": -0.6}, "Sn 5s": {"electrons_per_atom": 1.5, "centre_eV": -7.45, "lower_mark_eV": -9.6, "upper_mark_eV": -3.4}, "Sn 5p": {"electrons_per_atom": 3.2, "centre_eV": -2.57, "lower_mark_eV": -6.0, "upper_mark_eV": -0.8}}, "states_at_the_fermi_level_per_eV_per_atom": 0.19, "mean_states_per_eV_per_atom_in_ranges_from_the_fermi_level": {"−1.5 to 0 eV": 0.52, "−0.3 to 0 eV": 0.19, "0 to 0.3 eV": 0.22, "0 to 1.5 eV": 0.37}, "shares_at_the_fermi_level_percent": {"Sn 5p": 50, "Y 4d": 31, "Sn 5s": 6, "the rest": 13}, "states_at_the_fermi_level_per_eV_per_atom_of_its_element": {"Y 4d": 0.23, "Sn 5s": 0.023, "Sn 5p": 0.19}}, "ground_state": {"method": "r²SCAN", "program": "our DFT code", "energy_above_hull_meV_per_atom": 0, "magnetic_order": "none"}, "notes_on_the_results": {"notes": ["Within 1.5 eV of the Fermi level the density of states, per eV and atom and averaged over about 0.1 eV, is highest (0.81) at −1.25 eV. It stays above half of that from −1.83 to −0.48 eV, which reaches beyond those 1.5 eV. Within 1.5 eV of the Fermi level it is lowest (0.18) at −0.10 eV.", "The remaining notes are on the crystal's structure and ground state.", "Learned potentials relaxed some other structures of this formula and put them higher, and DFT didn't calculate them, so one may still be lower."]}, "run_times": {"this_property": ["Our DFT code, r²SCAN single point with density of states (16 atoms, 6×6×6 k-mesh, 11×11×11 k-mesh for the density of states): 93 s on 16 vCPUs (AMD EPYC)."]}}